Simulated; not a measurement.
{"formula": "Ba2MgWO6", "space_group": "Fm-3m", "property": "doping limits", "method": {"name": "r²SCAN supercells of the charged native defects, at one k-point, corrected for their size, and set against HSE06's band edges", "program": "VASP 6.6.1, with our DFT code for the band edges and the permittivity, and pydefect 0.10.1 for the correction", "known_error": "Where two crystals' limits differed by 0.75 eV or more, the one with the lower value had reached the higher measured carrier density in 26 of 26 p-type pairs, mostly against three oxides, and 36 of 47 n-type ones, and in wide gaps the limits can be too hopeful by 0.7 eV or more."}, "notes": ["A limit is the Fermi level at which the first of these native defects costs nothing, and says nothing of whether a dopant dissolves or is shallow.", "The remaining notes are on the crystal's structure and ground state.", "In a wide-gap oxide of Ti, V, Nb, Ta, Mo or W, the gap in r²SCAN is typically 0 to 15% below the measured edge of absorption, by our tests."], "caution": "Some of these results are doubtful; see the notes after them.", "values": {"host_band_gap_eV": 4.32, "p_type_limit_above_valence_band_eV": 1.23, "n_type_limit_below_conduction_band_eV": -0.14, "growth_for_these_limits": "the best for each doping", "are_only_lower_bounds": true}, "structure": {"cell": {"a": 8.113}, "sites": [["Ba", "8c", 0.25, 0.25, 0.25], ["Mg", "4a", 0, 0, 0], ["W", "4b", 0.5, 0.5, 0.5], ["O", "24e", 0.262, 0, 0]], "relaxed_in": "r²SCAN", "starting_structure": "a measured one from the Crystallography Open Database"}, "ground_state": {"method": "r²SCAN", "program": "our DFT code", "energy_above_hull_meV_per_atom": 0, "magnetic_order": "none"}, "notes_on_the_results": {"notes": ["The limits are from vacancies of Ba, Mg, W and O; the vacancy of a whole WO₆ ion; interstitial Ba, Mg, W and O; the antisites O on Ba, O on Mg, O on W, Ba on O, Mg on O, W on O, W on Ba, W on Mg and Mg on W. Net charges are in brackets, with any spin. With its electrons paired, each is taken at its usual charges, or, if it has none, at growing charges of both signs, up to one that is too great for it, and beyond 4 only as far as its ions' full charges lead. Unpaired electrons are tried where one of those states has a level for them. A listed state needn't be the defect's stable one anywhere in the gap, and at a high charge may include carriers that the host traps beside it. No molecular ion was calculated as an interstitial. The supercell has 60 atoms, and its images lie 9.9 Å apart. There, at one mean-value k-point, away from Γ, VASP relaxed 97 defect structures with PBEsol, and then, with r²SCAN, each defect's best at each charge that it held. A relaxation stops, often at its first step in the second functional, once it is predicted to gain under 4 meV more in the first or 8 meV in the second, and that gain is counted. One that runs out of steps may have up to 50 meV left. The size correction (after Kumagai and Oba) uses a static permittivity of 21.", "Aligned by the mean electrostatic potential, HSE06's valence-band top lies 0.75 eV below r²SCAN's, and its conduction-band bottom 0.36 eV above r²SCAN's, whose gap is 3.21 eV with the supercell's settings. These values leave out spin–orbit coupling, which narrows the ground state's gap by 0.03 eV. HSE06 can make a gap this wide too narrow, and both limits too hopeful. In our tests the limits were up to 0.7 eV too hopeful in main-group oxides and nitrides, and the gaps fell shortest in salts, while those of titanates and a tantalate were about right. The chemical potentials are bounded by the crystal's competing phases, calculated in our DFT code with r²SCAN at 0 K, and by O₂ at 1000 K and 1 bar, with free energies from CODATA and the NIST-JANAF tables. Any lower form of its own formula is ignored.", "p-type limit: 1.23 eV, counted from the valence-band top into the gap. With the Fermi level there, W on Mg (4+) costs nothing. This is in the growth that favours p-type doping most, with chemical potentials, counted from the elements at 0 K, of −4.42 eV for Ba, −4.85 eV for Mg, −9.81 eV for W and −1.10 eV for O, in equilibrium with O₂ gas at 1000 K and 1 bar, solid MgO from the Materials Project and solid BaO from the Materials Project.", "In that growth, with the Fermi level at the valence-band top, the formation energies, in the order in which the donors would pin it, are −4.91 eV for W on Mg (4+), −1.68 eV for the O vacancy (2+), −4.19 eV for the WO₆ vacancy (6+), −2.77 eV for the WO₆ vacancy (5+, spin 1/2), −1.33 eV for W on Mg (3+, spin 1/2), 0.72 eV for Mg on O (4+), 3.73 eV for W on O (8+), 0.98 eV for interstitial Mg (2+), 2.67 eV for Ba on O (4+), 4.74 eV for W on O (7+, spin 1/2), 4.22 eV for interstitial W (6+), 3.48 eV for W on Ba (4+), 6.00 eV for W on O (6+), 3.12 eV for Mg on O (3+, spin 1/2), 5.39 eV for interstitial W (5+, spin 1/2), 1.51 eV for the O vacancy (+, spin 1/2), 7.95 eV for W on O (5+, spin 1/2), 5.12 eV for W on Ba (3+, spin 1/2), 5.65 eV for Ba on O (3+, spin 1/2), 3.81 eV for O on Mg (2+), 10.29 eV for W on O (4+), 6.07 eV for Mg on O (2+), 6.63 eV for interstitial Ba (2+), 12.50 eV for W on O (3+, spin 1/2), 4.29 eV for O on Mg (+, spin 1/2), 9.10 eV for Ba on O (2+), 6.29 eV for O on Ba (+, spin 1/2), 6.87 eV for O on W (+, spin 3/2), 15.35 eV for W on O (2+), 9.94 eV for Mg on O (+, spin 1/2), 10.22 eV for interstitial Ba (+, spin 1/2) and 18.67 eV for W on O (+, spin 1/2). For interstitial Mg (+) there is only a rough estimate from PBEsol, by which it would pin the Fermi level later. W on Mg (4+) has 6 O at 1.93 Å, where Mg had 6 O at 2.13 Å.", "n-type limit: −0.14 eV, counted from the conduction-band bottom into the gap, and so inside the band. Only with the Fermi level there would the Mg vacancy (2−) and Mg on W (4−) cost nothing. In a gap this wide, the error in that edge leaves it open whether n-type doping is hindered. This is in the growth that favours n-type doping most, with chemical potentials, counted from the elements at 0 K, of −1.20 eV for Ba, −1.79 eV for Mg, 0.00 eV for W and −4.32 eV for O, in equilibrium with elemental W and solid BaO from the Materials Project.", "In that growth, with the Fermi level at the conduction-band bottom, the formation energies, in the order in which the acceptors would pin it, are 0.29 eV for the Mg vacancy (2−), 0.58 eV for Mg on W (4−), 2.50 eV for Mg on W (3−, spin 1/2), 1.77 eV for the Ba vacancy (2−), 5.42 eV for the W vacancy (6−), 6.78 eV for the W vacancy (5−, spin 1/2), 5.83 eV for O on Ba (4−), 7.27 eV for O on Mg (4−), 11.59 eV for O on W (6−), 4.09 eV for interstitial O (2−), 6.37 eV for O on Ba (3−, spin 1/2), 6.85 eV for O on Mg (3−, spin 1/2), 11.86 eV for O on W (5−, spin 1/2), 13.29 eV for O on W (4−), 6.98 eV for O on Mg (2−), 7.35 eV for O on Ba (2−), 14.17 eV for O on W (3−, spin 1/2), 5.24 eV for interstitial O (−, spin 1/2), 16.65 eV for O on W (2−), 9.00 eV for O on Mg (−, spin 1/2), 10.29 eV for O on Ba (−, spin 1/2) and 18.81 eV for O on W (−, spin 1/2). Where a defect costs more at a greater charge, by these energies it never takes that charge with the Fermi level in the gap. Around the Mg vacancy (2−), its 6 nearest O (at first 2.13 Å away) move about 0.15 Å outwards.", "Interstitial Ba (3+), O on Ba (2+), O on Mg (4+), O on Mg (3+) and O on W (2+) are left out, since each doesn't hold that charge here, and takes electrons from the valence band or from distant atoms. O on W (8−), O on W (7−), Ba on O (2−), Ba on O (−), Mg on O (2−), Mg on O (−), W on O (2−) and W on O (−) are left out, since each doesn't hold that charge here, and gives electrons to the conduction band or to distant atoms. Whether a defect holds a charge was tested only in PBEsol or r²SCAN, so a state that is left out might be held with the Fermi level between r²SCAN's band edge and HSE06's. The n-type limit lies beyond r²SCAN's own band edge, so such a state could pin the Fermi level sooner. A hole or an electron in a wide orbital that is made of a band's own states is taken to move with that band's edge from r²SCAN to HSE06. The formation energies above include that change, which is 0.75 eV for O on Ba (+, spin 1/2).", "A self-trapped electron in the perfect crystal, which isn't counted here, costs nothing with the Fermi level 0.35 eV below the conduction-band bottom, so by this method it pins the Fermi level there first."]}, "run_times": {"this_property": ["Our DFT code, HSE06 single point (10 atoms, 4×4×4 k-mesh): 11 s on 16 vCPUs (AMD EPYC).", "Our DFT code, r²SCAN single point with band energies (10 atoms, 5×5×5 k-mesh, bands at 4 k-points): 7 s on 4 vCPUs (Intel Xeon Platinum 8488C).", "Our DFT code, r²SCAN DFPT Γ-point phonons, permittivity and Born charges with their ground state (10 atoms, 4×4×4 k-mesh, further k-points of its own for the field's response): 27 s on 4 vCPUs (AMD EPYC).", "pydefect, finite-size charge corrections, 152 runs: 2 to 3 s each on 4 vCPUs (AMD EPYC), summing to 6.5 min.", "Its runs, timed or not, include those on the perfect crystal, and any on an element, but not those behind its hull of competing phases."]}}